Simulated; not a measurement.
{"formula": "Rb2KHg2F7", "space_group": "I4/mmm", "property": "orbital make-up of the electronic states", "method": {"name": "r²SCAN, with Löwdin's projections of the states", "program": "our DFT code", "known_error": "In our tests on 61 crystals, our DFT code and VASP agreed within 0.05 eV on a centre and 1 point on a share nine times in ten, but another choice of orbitals often changes a share by 10 to 60% of itself, and typically moves a centre by 0.1 eV, or by 0.3 for an early metal's d and 0.7 for a metal's p."}, "notes": ["Our DFT code projects the states on free atoms' orbitals, made orthogonal by Löwdin's method, and our own script averages over energy, so counts and shares are approximate.", "A shell's centre is the mean energy of the middle 80% of its filled states, over all its element's atoms, and its marks are the means around their 10% and 90% points. Its count includes its share of the bonds, so a formally empty shell has one too.", "What a shell has below the lowest energy that is counted, as in the 2s bands of N, O and F, is left out, so its count can be short.", "The shares of the highest filled and the lowest empty state are means over any states that are degenerate with them. Those within 0.3 eV can differ, since a flatter band nearby can outweigh that state.", "These states are calculated without spin–orbit coupling, which would split Hg 5d and Rb 4p.", "The remaining notes are on the crystal's structure and ground state.", "The gap of a halide in r²SCAN is typically 25 to 35% too narrow, by our tests.", "With spin–orbit coupling a gap in r²SCAN is usually too narrow, so it needn't be nearer the real one than the gap without."], "caution": "Some of these results are doubtful; see the notes after them.", "values": {"filled_shells": {"Rb 4p": {"electrons_per_atom": 6.0, "centre_eV": -9.1, "lower_mark_eV": -9.2, "upper_mark_eV": -9.0}, "K 3p": {"electrons_per_atom": 6.0, "centre_eV": -12.01, "lower_mark_eV": -12.1, "upper_mark_eV": -12.0}, "Hg 5d": {"electrons_per_atom": 9.9, "centre_eV": -4.36, "lower_mark_eV": -5.9, "upper_mark_eV": -1.5}, "F 2p": {"electrons_per_atom": 5.8, "centre_eV": -2.74, "lower_mark_eV": -5.2, "upper_mark_eV": -1.6}}, "shares_within_0.3_eV_of_the_valence_band_top_percent": {"F 2p": 62, "Hg 5d": 37, "the rest": 1}, "shares_within_0.3_eV_of_the_conduction_band_bottom_percent": {"F 2p": 11, "Hg 5d": 1, "the rest": 88}, "shares_of_the_highest_filled_state_percent": {"F 2p": 62, "Hg 5d": 38}, "shares_of_the_lowest_empty_state_percent": {"F 2p": 9, "Hg 5d": 1, "the rest": 90}}, "structure": {"cell": {"a": 4.555, "c": 22.527}, "sites": [["Rb", "4e", 0, 0, 0.1809], ["K", "2a", 0, 0, 0], ["Hg", "4e", 0, 0, 0.4001], ["F", "2b", 0, 0, 0.5], ["F", "4e", 0, 0, 0.3009], ["F", "8g", 0, 0.5, 0.0939]], "relaxed_in": "r²SCAN", "starting_structure": "a calculated one from the Alexandria database"}, "ground_state": {"method": "r²SCAN", "program": "our DFT code", "energy_above_hull_meV_per_atom": 28, "magnetic_order": "none"}, "notes_on_the_results": {"notes": ["Energies are from the valence-band top, and states are counted down to −12 eV, or −17 for Rb 4p, K 3p and Hg 5d. A shell may have gaps between its marks, so its centre is a mean and needn't be a level. Weight in a distant band can pull a mark far out, and the centre too.", "The highest energy at which Rb 4p holds most of the states is −8.97 eV, and the next band begins 2.60 eV above that. The highest energy at which K 3p holds most of the states is −11.97 eV, and the next band begins 2.70 eV above that.", "The rest of the states lies in shells that aren't named, such as most elements' outer s, or in no orbital, as between the atoms. At the conduction-band bottom it is so large that the named shells are a poor description. Most metals' empty p shells aren't projected on, so their neighbours' counts and shares take in part of that weight."]}, "run_times": {"this_property": ["Our DFT code, r²SCAN single point with density of states (12 atoms, 6×6×6 k-mesh, 13×13×13 k-mesh for the density of states): 17 s on 16 vCPUs (Intel Xeon)."]}}